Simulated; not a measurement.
{"formula": "SrMgZn2F8", "space_group": "Cmmm", "property": "effective masses", "method": {"name": "r²SCAN without spin–orbit coupling or phonons, as the bare bands' conductivity masses, averaged over each edge's carriers at 300 K", "program": "The DFT code and BoltzTraP2 26.3.1", "known_error": "We have no test on bands as narrow as its holes', whose masses depend strongly on the functional, and whose real carriers often hop as small polarons, while in our tests the electrons' masses of 12 semiconductors were 8% off HSE06's."}, "notes": ["A carrier's mass is the harmonic mean over directions.", "The distance to the next band is the least at one k-point, among the states within 0.1 eV of the edge.", "Coordinates of k are in the reciprocal axes of the conventional cell.", "The remaining notes are on the crystal's structure and ground state.", "The gap of a halide in r²SCAN is typically 25 to 35% too narrow, by our tests."], "values": {"electron_mass_mₑ": 0.54, "electron_masses_by_direction_mₑ": {"along c": 0.5, "along a": 0.53, "along b": 0.59}, "electron_density_of_states_mass_mₑ": 0.53, "effective_density_of_conduction_states_at_300_K_per_cm3": 9.7e+18, "conduction_bottom_at": "Γ", "distance_to_the_next_conduction_band_eV": 3.1, "hole_mass_mₑ": 5.6, "hole_masses_by_direction_mₑ": {"along a": 2.5, "along c": 10, "along b": 35}, "hole_density_of_states_mass_mₑ": 16, "effective_density_of_valence_states_at_300_K_per_cm3": 1.5e+21, "valence_top_at": "zone-boundary point k = (0.5, 0.5, 0)", "distance_to_the_next_valence_band_eV": 0.0}, "structure": {"cell": {"a": 6.693, "b": 7.032, "c": 6.646}, "sites": [["Sr", "2a", 0, 0, 0], ["Mg", "2d", 0, 0, 0.5], ["Zn", "4l", 0, 0.5, 0.2671], ["F", "4i", 0, 0.3315, 0], ["F", "4j", 0, 0.2967, 0.5], ["F", "8o", 0.2068, 0, 0.2885]], "relaxed_in": "r²SCAN", "starting_structure": "a calculated one from the Alexandria database"}, "ground_state": {"method": "r²SCAN", "program": "dft", "energy_above_hull_meV_per_atom": 78, "magnetic_order": "none"}, "run_times": {"this_property": ["r²SCAN single point with band energies, 2 runs (12 atoms, 72 k-points): 10 s (bands at 1 k-point) and 15 s (bands at 75 k-points) on 4 vCPUs (AMD EPYC).", "r²SCAN single point with band energies, 4 runs (12 atoms, 72 k-points): from 7 s (bands at 320 k-points) to 12 s (bands at 295 k-points) on 16 vCPUs (AMD EPYC), summing to 37 s.", "BoltzTraP2, band interpolation and Boltzmann transport (12 atoms, 5 bands, 582 irreducible k-points): 8 s on 4 vCPUs (AMD EPYC).", "Together these used 12 vCPU-minutes."]}}